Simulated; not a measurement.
{"formula": "Bi2S3", "space_group": "Pnma", "property": "the electronic permittivity and Born charges in a chosen functional, on the same structure", "method": {"name": "the electrons' response, starting from the crystal as relaxed in r²SCAN+rVV10", "program": "our DFT code", "settings": {"functional": "pbesol"}, "run_in": "PBEsol", "as_run": ["Our DFT code calculated the response to a field by perturbation theory in PBEsol, on the structure from r²SCAN+rVV10."], "by_quantity": ["birefringence: PBEsol, on the structure from r²SCAN+rVV10, of the electrons alone, at long wavelengths; in size", "electronic permittivity: PBEsol, on the structure from r²SCAN+rVV10", "refractive index: PBEsol, on the structure from r²SCAN+rVV10, of the electrons alone, at long wavelengths"], "in_general": "Perturbation theory in the chosen functional, with no U, gives the electrons' response to a uniform field, with local fields and exchange and correlation. The structure and magnetic order stay the ground state's, so a difference between functionals is the electrons' alone. Against about 20 crystals' measurements, the mean permittivity in PBEsol was typically 10% high, in r²SCAN 4% high and in HSE06 2% off, more at narrow gaps. Our DFT code, or in a repeat VASP, gives the permittivity and the Born charges, and our own scripts impose the crystal's symmetry and the charges' sum rule, and take square roots for the indices."}, "notes": ["Our DFT code calculated the response to a field by perturbation theory in PBEsol, on the structure from r²SCAN+rVV10."], "values": {"electronic_permittivity_in_PBEsol": 13.95, "refractive_index_in_PBEsol": 3.735, "birefringence_in_PBEsol": 0.557}, "structure": {"cell": {"a": 11.361, "b": 3.987, "c": 11.076}, "sites": [["Bi", "4c", 0.0132, 0.25, 0.1742], ["Bi", "4c", 0.3393, 0.25, 0.9672], ["S", "4c", 0.0491, 0.25, 0.6286], ["S", "4c", 0.2141, 0.25, 0.3067], ["S", "4c", 0.3784, 0.25, 0.5573]], "relaxed_in": "r²SCAN+rVV10", "starting_structure": "a measured one from the Crystallography Open Database"}, "notes_on_the_results": {"notes": ["Electronic permittivity ε∞, with the ions held: 11.27 along a, 15.32 along b and 15.27 along c, with a mean of 13.95. Well below the gap and above the vibrations, the mean gives a refractive index of 3.735, and the birefringence is 0.557. Light that passes straight through the layers has indices of 3.908 and 3.914, which differ by 0.006.", "Born charges in e, as means over directions: Bi1 +5.30 (principal values +3.20, +5.50 and +7.20), Bi2 +4.81 (principal values +3.63, +4.23 and +6.56), S1 −3.44 (principal values −4.27, −3.97 and −2.07), S2 −3.10 (principal values −3.63, −3.58 and −2.08), S3 −3.57 (principal values −4.51, −4.18 and −2.02)."]}, "run_times": {"this_calculation": ["Our DFT code, PBEsol single point (20 atoms, 32 k-points): 12 s on 4 vCPUs (Intel Xeon).", "Our DFT code, PBEsol DFPT permittivity and Born charges with their ground state (20 atoms, 32 k-points, 160-point k-mesh for the field's response in a reduced basis): 2.5 min on 16 vCPUs (Intel Xeon).", "Together these used 41 vCPU-minutes."]}}